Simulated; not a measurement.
{"film": "Ni", "face": "Ni(111)", "precursor": "NiCl2", "co_reactants": ["NH3"], "about": "A calculated cycle of thermal atomic layer deposition (ALD), in growth on one face of the film itself, so it says nothing of nucleation on another material. Its values are calculated, and use a measurement only where they say so. The precursor and the process may never have been tried, and volatility wasn't calculated. * marks an adsorbed species, (g) a gas and (s) a solid. Formulas show which atoms are joined, and no multiple bonds.", "caveat": "In rev-vdW-DF2's tests of this slab with Cl, CO and an adatom, a finer k-mesh than the energies' moved an energy of adsorption by up to 0.01 eV (0.8%), a wider cell (where the site was the same) by 0.007 eV (0.4%), and more held layers by 0.01 eV (0.6%), where the percentages are of those energies' mean size. r²SCAN+rVV10 makes the clean slab a stronger magnet than rev-vdW-DF2 does (0.81 μB an atom against 0.65), and can stand apart on it: counted from CH₄ and H₂, it puts a C atom 0.48 eV higher, against at most 0.13 on the pure metals without spin.", "series": ["Thermal ALD on Ni(111) with NH3, in which the metal's precursor changes", "Thermal ALD on Ni(111) from NiCl2, in which the co-reactant changes", "Thermal ALD from NiCl2 and NH3, in which the film or its face changes"], "conditions": "NiCl2 at 10 Pa for 2 s, then NH3 at 100 Pa for 10 s, each followed by 5 s in vacuum. Single NiCl2 units are in equilibrium with larger molecules, which are taken to land as such units with no barrier.", "method": {"slab": "The slab was cut from the crystal at rev-vdW-DF2's lattice (a = 3.497 Å), and is 6.1 Å thick, with its lowest 50% of atoms held. It's a magnet in rev-vdW-DF2, with up to 0.7 μB on an atom, and the learned potentials that proposed its structures take no spin.", "dft": "Plane-wave PAW DFT in our DFT code. Each adsorbed fragment and each step was calculated alone on a slab about 11 to 14 Å wide. Learned potentials proposed poses and paths, and rev-vdW-DF2 gave the structures and the adsorbates' harmonic vibrations. r²SCAN+rVV10, optB88-vdW and RPBE are single points on those. optB88-vdW is close kin to rev-vdW-DF2, so their agreement shows little. RPBE has no dispersion, and can leave a molecule unbound on those structures, which acts as a false barrier to its landing, so its kinetics means little for bulky precursors.", "network": "The steps were listed by rule: the loss of each ligand, the scissions of small fragments, chosen transfers of H and of ligands, and the ways to volatile products. A step outside that list may be faster. A metal complex or silane that any of our cycles doses is taken only in the pose in which it lands, even where a step makes it on the face. Some have a form that is lower by 0.2 to about 2 eV, so such a step can be far too slow.", "rates": "Harmonic transition-state theory, on the adsorbates' own modes less a saddle's lowest, with those under 50 cm⁻¹ raised to that, and ideal gases with their full entropy. There's no tunnelling, and equivalent paths count once. Diffusion and a molecule's landing in its adsorbed state are assumed to have no barrier. An atom joins or leaves a solid, with no barrier, as a bare adatom. On a flat face a lone one usually lies well above the solid, so the last ligand may leave more easily at a real step or island. A metal atom can also do so with one of the face's O, as at a kink, and in a further run with one halogen. Either can give etching, which may or may not be real. Where DFT's layers of a compound film's own elements, or of Al or Zn, gather into islands, atoms also pass straight between those and the solids, which can speed etching as well as growth, though a step's values are a lone adatom's. Other atoms first have to leave theirs.", "simulation": "Our own mean-field rate equations, with 15 sites a nm² and nothing fitted to measurements, ran from the clean face for up to 100 cycles. Residues can go on building up for thousands, so even a growth that isn't marked as still changing may later fall, or stop. By-products never return, one with a metal, Si or B but no C or H leaves no faster than its vapour pressure in that functional allows (where it isn't also a reactant, and the calculated solids and 100 Pa of O2 can make it up; RPBE's is often many powers of ten above the others', and can give false etching), and the face keeps its structure. In a cycle, residues stay on top and block the face, and a solid that their chemical potentials favour is only noted. The precursor was also run by itself, on the steps that all its cycles on this face share, and once more with its metal's carbides, nitrides, oxides and phosphides free to grow and one atomic layer of the film within reach. Any carbon of its own can also become graphite, with no barrier, in a third such run, and in no other. In those three its own O, and its N except on a nitride, are crowded as its other fragments are. No other solid has a surface of its own, so the model can miss the growth of an oxide that ends a real window. The cycles ended sooner only where they repeated exactly, or were very slow to integrate. Any others are marked as still changing if their deposit varied by over 5% plus 0.005 atoms a nm² in the last 30, unless they swing. A swing's mean can depend on the time steps. Bare foreign adatoms that are under 1e-20 a site name no solid, unless the face also holds islands of them, or bare carbon chains.", "crowding": "A fragment's binding weakens as in DFT's layers of it, or of one with the same two or more atoms other than H, and steeply beyond the densest, which a small cell can make too sharp for a large ligand. Any other, and NH3, is raised by the layer's spreading pressure times its van der Waals footprint, and if it's volatile by at most its binding. Any attraction in DFT's layers is left out, unless single atoms gather into islands. A gas with a calculated vapour pressure counts as volatile above 1e-4 Pa, a sharp switch that can itself start or stop the growth. Only this cycle's own layers lend their curves, so another cycle on this face may crowd the same fragment differently. A molecule that may lie on top of the layer takes almost no room, so one that evaporates slowly can pile up past a layer. A metal complex's saddle is raised as its reactants are, and any other by the mean of its two sides. There are no hydrogen bonds between unlike species, so NH3 and H2O are hindered too much. In 5678 of our rev-vdW-DF2 calculations of a fragment or a saddle in a layer of another, made after this rule was chosen, the mean rise was 0.52 eV, and 0.80 eV by this rule, whose mean error was 0.50 eV (77% of the rises' mean size). 40% of those layers were of O, CO, Cl or F, and 75% on pure metals. A full layer can jam, since a step's products need their whole size in it, which can give a false lack of growth. Growth can be very sensitive to those sizes: making one residue 7% smaller cut one cycle's a hundredfold, and giving fragments that differ only in H their own sizes, in place of one, moved some onsets by over 200 K, in several functionals alike. The model also assumes that H crowds only H, that bare metal atoms crowd only each other, that a co-reactant's own O, N, halogen, Si, B, Al or Zn species crowd only each other (but for O beside a halide or oxide precursor), and that all the rest crowd each other. In DFT's layers those groups do crowd each other. The assumption stands in for a real layer's defects and for reactions on top of it, so the groups' amounts can add up to more than a real face holds. One further run has a single group."}, "checks_against_measurements": ["This model missed our pass mark against published processes (70% of each outcome right, and temperatures within 50 K, better than guessing their median and 75% in order). So did an earlier version, whose cases guided its changes. It ran at its own doses, on flat faces, and is fitted to no case, but wasn't built blind to any. Growth counted, self-limited or not, at any temperature that the paper tried, unless one foreign solid stayed favoured. The figures are rev-vdW-DF2's. Its new cases are too few for a pass. Of 6 processes that grew the metal, it grew it in 3, but all of those are just old cases with one more dose. In 6 that grew an oxide or a nitride, it grew no metal, but nothing else either. For 7 precursors, its temperatures of decomposition were a mean 219 K from the published ones (42% of the absolute temperature; +162 K with its sign), or 120 K (23%; +40 K) if their carbon can become graphite, against 85 K for guessing their median. Many of the published ones are only upper bounds, and one is disputed. On the old cases, which are no test of the changes, it grew the metal in 19 of the 24 that did (RPBE in 4, and rev-vdW-DF2 in 2 if every adsorbate crowds every other), and wrongly in 3 of the 11 that didn't. It was off by 78 K (16%; +58 K) in 18 lowest reported temperatures of growth, against 47 K for guessing, and by 267 K (50%; +255 K) in 8 of decomposition, or 126 K (24%; +37 K) with graphite, against 86 K. Temperatures outside 50 to 650 °C count as those ends, and without graphite 9 of the 15 precursors didn't decompose below 650 °C. Most of the processes that grew the metal burn the ligands of Ru, Rh or Ir, and none confirms the model's growth from a chloride, or of a silicide or an aluminide.", "The model also missed our pass mark on published processes for Co, Cu, Ni, Pt, W and four nitrides, with no silicide or aluminide among them. They were listed beforehand, but the model was then changed after runs on closely related cycles, and a few weren't calculated. In rev-vdW-DF2 it grew the metal in 13 of 15 that did (7 if every adsorbate crowds every other, and 4 in RPBE), though two of those were only a Cu precursor's own decomposition. The count stayed at 13 until more of nitrogen's steps were added, which made it 14, but that came after these results had been seen, so the gain is no test. It grew the metal in just 2 of 12 more that had been set aside as poorer tests. It grew a conducting nitride in 2 of 10 that did, and only from 450 °C. Of 28 that gave an oxide, another nitride or nothing, it wrongly grew the conductor in 11 (4 with that crowding), and nothing in 14. With O₂ or O₃ as the only co-reactant, all 12 processes of Co, Cu, Ni and W really gave oxides, but it gave the metal in 7. It was off by a mean 122 K (23% of the absolute temperature; +89 K with its sign) in 11 lowest reported temperatures of growth, most of all on the nitrides, against 79 K for guessing their median. In 11 temperatures of decomposition, many only bounds and none on Cu or Ni, it was off by 264 K (51%; +264 K), or 135 K (26%; +84 K) with graphite, against 66 K. Those figures count as 650 °C the 2 that didn't grow below that, and the 7 that didn't decompose (1 with graphite).", "Against the tabulated enthalpies of 26 whole reactions of 12 precursors (halides, carbonyls and RuO₄), for each molecule of precursor, the mean absolute error was 1.57 eV (47% of the mean size) in rev-vdW-DF2, 1.59 (47%) in r²SCAN+rVV10, 1.94 (57%) in optB88-vdW and 1.76 (52%) in RPBE. Every one was too far uphill in every method, so the methods' spread doesn't show this error. VASP repeated three of them in all but RPBE, and was a further 0.05 to 0.36 eV uphill (2% to 13% of the error). In rev-vdW-DF2, 93 differences between them of over 0.3 eV (5.1 on average) were 15% off, and 95% had the right sign. So rev-vdW-DF2 missed our pass mark (0.5 eV and 15%). For 3 that burn two precursors' ligands, the mean absolute error was 5.53 eV (8.9% of the mean size) in rev-vdW-DF2, 4.46 (7.1%) in r²SCAN+rVV10, 5.67 (9.1%) in optB88-vdW and 4.88 (7.8%) in RPBE. So rev-vdW-DF2 missed our pass mark (the same).", "Against 15 barriers of small molecules on Ru, Rh, Ir and NiAl, derived from measurements (three are those of functionals that match molecular beams, one of them RPBE), the mean absolute error was 0.41 eV (46% of the mean size) in rev-vdW-DF2, 0.50 (55%) in r²SCAN+rVV10, 0.35 (39%) in optB88-vdW and 0.16 (18%) in RPBE. On average rev-vdW-DF2 put the 7 from the gas 0.56 eV (77%) too low, the 5 splittings on the surface 0.29 eV (31%) too low and the 3 recombinations 0.28 eV (22%) too high. In rev-vdW-DF2, 29 differences between them of over 0.2 eV (0.87 on average) were 58% off, and 86% had the right sign. So rev-vdW-DF2 missed our pass mark (0.2 eV and 25%, with differences under 50% off and 85% right in sign). RPBE met it. Trends between faces are barely tested. No measured case had a halogen, a precursor or a large ligand, or was on Mo or a silicide.", "Against 9 binding energies of H, O and small molecules on Ru, Rh and Ir, derived from measurements, the mean absolute error was 0.33 eV (29% of the mean size) in rev-vdW-DF2, 0.49 (43%) in r²SCAN+rVV10, 0.33 (29%) in optB88-vdW and 0.29 (25%) in RPBE. In rev-vdW-DF2, all of them were too strong. RPBE's error is mostly that of NH₃ and two alkanes, which it binds too weakly or not at all. In rev-vdW-DF2, 7 differences between them of over 0.2 eV (0.61 on average) were 25% off, and 100% had the right sign. So rev-vdW-DF2 missed our pass mark (0.2 eV and 25%, with differences under 50% off and 85% right in sign). Trends between faces are barely tested. No measured case had a halogen, a precursor or a large ligand, or was on Mo or a compound."], "this_network": {"fragments": 18, "steps": {"with a saddle": 22, "with an estimated top": 2, "dropped, since a fragment of theirs falls apart by itself": 1, "left out for want of a value": 1}, "layers": 6, "left_out": ["NH3* + Cl* → NH2* + HCl*"]}, "how_steps_are_given": "Each functional's list is the reaction energy and the barrier (electronic, in eV), and log10 of the rate constant per second at 200, 300 and 400 °C. All are for the bare face, and count from reactants that lie apart, so crowding changes them. A rate is the constant times each reactant's coverage, and a landing's is for one site at its dose's pressure. The bonds and the prefactor are rev-vdW-DF2's, and the prefactor goes with the electronic barrier at 300 °C. The lists of fastest steps rank only scissions, chosen transfers and desorption, and not additions or most other reverse steps, which may be faster.", "cycle": {"simulation": "rev-vdW-DF2's at 325 °C", "outcome": "self-limited growth", "its last cycle's balance for each Ni atom, to two figures, without traces but with side reactions, which an endless supply of gas can make huge": "0.96 NiCl2(g) + 64 NH3(g) → Ni(s) + 0.093 Cl2(g) + 95 H2(g) + 32 N2(g) + 1.8 HCl(g)", "route": "One closed route along that cycle's net flows, for one unit of Ni. Others run beside it, so its net reaction needn't be the balance.", "net": {"reaction": "NiCl2(g) + 2/3 NH3(g) → Ni(s) + 1/3 N2(g) + 2 HCl(g)", "electronic energy, and free energy at 200, 300 and 400 °C with each gas at 1 bar, in eV": {"rev-vdW-DF2": [-0.87, -1.29, -1.35, -1.4], "r²SCAN+rVV10": [-0.41, -0.84, -0.89, -0.94], "optB88-vdW": [-0.75, -1.18, -1.23, -1.29], "RPBE": [-0.42, -0.85, -0.9, -0.96]}, "agreement": "The functionals agree on the sign at 300 °C, where they differ by up to 0.46 eV, or 42% of its mean size.", "by_other_methods": {"about": "Enthalpy at 298 K, partly from measurement. The gases and the solid's free atoms are in each method, in Gaussians, with rev-vdW-DF2's vibrations. The atoms condense by their elements' measured enthalpies of sublimation (CRC Handbook, 2000), and a compound forms from its elements in rev-vdW-DF2. It has no spin–orbit coupling, whose lowering of a heavy atom would put deposition further downhill. No rate or simulation uses it. Against the tabulated enthalpies of 12 reductions of gaseous halides and oxides by H₂, the mean absolute error was 0.46 eV (20% of the mean size) in ωB97M-V, 0.55 (23%) in ωB97M(2) and 0.35 (15%) in CCSD(T). So ωB97M-V missed our pass mark (0.5 eV and 15%). On the 26 reactions by which the slabs' methods were checked, the mean absolute error was 0.72 eV (21% of the mean size) in ωB97M-V, 0.85 (25%) in ωB97M(2) and 0.32 (9.4%) in CCSD(T). On the 3 that burn ligands, the mean absolute error was 1.68 eV (2.7% of the mean size) in ωB97M-V, 1.68 (2.7%) in ωB97M(2) and 0.32 (2.1%) in CCSD(T) (on the 1 that gave a value). No scored case had Rh or Ir. The double hybrid ωB97M(2) can break down on Ni and Co complexes: it gives 4.0 eV for Ni(CO)4 → Ni + 4 CO, over twice CCSD(T)'s 1.9. No scored case had Co.", "enthalpy_at_25_°C_eV": {"CCSD(T)": -0.86, "ωB97M-V": -0.86, "ωB97M(2)": -0.7}}}, "doses": [{"dose": "NiCl2", "sum": "NiCl2(g) → Ni(s) + 2 Cl*", "steps": [{"step": "NiCl2(g) → NiCl2*", "rev-vdW-DF2": [-3.18, 0.0], "r²SCAN+rVV10": [0.0], "optB88-vdW": [-3.14, 0.0, 3.5], "RPBE": [-1.83, 0.0, 3.9]}, {"step": "NiCl2* → NiCl* + Cl*", "rev-vdW-DF2": [0.14, 0.32, 9.3, 9.8, 10.3], "r²SCAN+rVV10": [0.07, 0.27, 9.8, 10.3, 10.6], "optB88-vdW": [0.14, 0.32, 9.3, 9.9, 10.3], "RPBE": [0.12, 0.31, 9.4, 10.0, 10.4], "bonds_at_the_saddle": "Ni–Cl 2.81 Å", "log10_prefactor": 12.7}, {"step": "NiCl* → Ni* + Cl*", "rev-vdW-DF2": [0.01, 0.23, 9.9, 10.4, 10.7], "r²SCAN+rVV10": [-0.02, 0.14, 10.9, 11.2, 11.4], "optB88-vdW": [0.05, 0.28, 9.5, 10.0, 10.4], "RPBE": [0.12, 0.37, 8.5, 9.1, 9.6], "bonds_at_the_saddle": "Ni–Cl 2.77 Å", "log10_prefactor": 12.4}, {"step": "Ni* → Ni(s)", "reaction_energy_eV": {"rev-vdW-DF2": -1.17, "r²SCAN+rVV10": -1.26, "optB88-vdW": -1.11, "RPBE": -1.05}}]}, {"dose": "NH3", "sum": "2/3 NH3(g) + 2 Cl* → 1/3 N2(g) + 2 HCl(g)", "steps": [{"step": "NH3(g) → NH3*", "times": "2/3", "rev-vdW-DF2": [-0.98, 0.0, 5.3, 5.2, 5.2], "r²SCAN+rVV10": [-1.05, 0.0, 5.3, 5.2, 5.2], "optB88-vdW": [-0.99, 0.0, 5.3, 5.2, 5.2], "RPBE": [-0.47, 0.0, 5.3, 5.2, 5.2]}, {"step": "NH3* + N* → NH2* + NH*", "times": "2/3", "rev-vdW-DF2": [-0.27, 0.93, 3.7, 5.1, 6.2], "r²SCAN+rVV10": [-0.42, 0.9, 4.0, 5.3, 6.3], "optB88-vdW": [-0.25, 0.94, 3.6, 5.1, 6.1], "RPBE": [-0.13, 0.98, 3.1, 4.7, 5.7], "bonds_at_the_saddle": "N–H 1.16 Å, N–H 1.55 Å", "log10_prefactor": 13.3}, {"step": "NH2* → NH* + H*", "times": "2/3", "rev-vdW-DF2": [-0.38, 0.74, 7.2, 8.2, 9.0], "r²SCAN+rVV10": [-0.31, 0.8, 6.5, 7.7, 8.5], "optB88-vdW": [-0.32, 0.82, 6.3, 7.5, 8.3], "RPBE": [-0.23, 0.87, 5.7, 7.0, 8.0], "bonds_at_the_saddle": "N–H 1.36 Å", "log10_prefactor": 14.7}, {"step": "NH* → H* + N*", "times": "4/3", "rev-vdW-DF2": [0.29, 1.37, 0.8, 3.1, 4.7], "r²SCAN+rVV10": [0.36, 1.47, -0.3, 2.2, 3.9], "optB88-vdW": [0.32, 1.43, 0.2, 2.6, 4.3], "RPBE": [0.35, 1.4, 0.5, 2.8, 4.4], "bonds_at_the_saddle": "N–H 1.39 Å", "log10_prefactor": 15.1}, {"step": "Cl* + H* → HCl*", "times": "2", "note": "Its top isn't a converged saddle, but is held where a learned potential's was.", "rev-vdW-DF2": [1.69, 1.76, -0.1], "r²SCAN+rVV10": [1.96, 2.07, -6.8, -2.8, 0.0], "optB88-vdW": [1.63, 1.68, -2.6, 0.6, 2.9], "RPBE": [1.41, 1.41, 0.2, 3.0, 5.0], "log10_prefactor": 15.4}, {"step": "HCl* → HCl(g)", "times": "2", "rev-vdW-DF2": [0.23, 0.23, 11.3, 11.6, 11.8], "r²SCAN+rVV10": [0.32, 0.32, 10.4, 10.8, 11.1], "optB88-vdW": [0.26, 0.26, 11.0, 11.4, 11.6], "RPBE": [-0.19, 0.0, 13.0, 13.1, 13.1], "log10_prefactor": 13.7}, {"step": "2 N* → N2*", "times": "1/3", "rev-vdW-DF2": [0.0, 1.95, -6.9, -3.3, -0.8], "r²SCAN+rVV10": [-0.1, 2.0, -7.4, -3.7, -1.1], "optB88-vdW": [-0.09, 1.96, -7.0, -0.8], "RPBE": [-0.5, 1.91, -6.5, -2.9, -0.5], "bonds_at_the_saddle": "N–N 1.73 Å", "log10_prefactor": 13.9}, {"step": "N2* → N2(g)", "times": "1/3", "rev-vdW-DF2": [0.53, 0.53, 10.0, 10.9, 11.4], "r²SCAN+rVV10": [0.59, 0.59, 9.5, 10.4, 11.0], "optB88-vdW": [0.53, 0.53, 10.0, 10.9, 11.4], "RPBE": [0.09, 0.09, 13.0, 13.1, 13.1], "log10_prefactor": 15.6}]}]}, "competing_reactions": {"fastest_steps_of_each_reactant_and_ligand": {"NiCl2*": [{"step": "NiCl2* → NiCl* + Cl*", "values": "as above"}, {"step": "NiCl2* + H* → NiCl* + HCl*", "note": "Its top is the highest of several saddles.", "rev-vdW-DF2": [1.83, 1.87, -5.4, -1.8, 0.7], "r²SCAN+rVV10": [2.04, 2.1, -7.9, -3.9, -1.1], "optB88-vdW": [1.77, 1.78, -4.5, -1.0, 1.4], "RPBE": [1.53, 1.53, -1.3, 1.8, 3.9], "bonds_at_the_saddle": "Ni–Cl 3.53 Å, Cl–H 1.30 Å", "log10_prefactor": 14.6}, {"step": "NiCl2* → NiCl2(g)", "rev-vdW-DF2": [3.18, 3.18, -16.5, -10.7, -6.7], "r²SCAN+rVV10": [-17.1, -11.3, -7.2], "optB88-vdW": [3.14, 3.14, -16.1, -10.4, -6.4], "RPBE": [1.83, 1.83, -2.2, 1.1, 3.3], "log10_prefactor": 17.2}], "NH3*": [{"step": "NH3* → NH3(g)", "rev-vdW-DF2": [0.98, 0.98, 5.8, 7.3, 8.4], "r²SCAN+rVV10": [1.05, 1.05, 5.0, 6.7, 7.9], "optB88-vdW": [0.99, 0.99, 5.7, 7.3, 8.4], "RPBE": [0.47, 0.47, 11.1, 11.8, 12.2], "log10_prefactor": 15.9}, {"step": "NH3* + N* → NH2* + NH*", "values": "as above"}, {"step": "NH3* + NH* → 2 NH2*", "rev-vdW-DF2": [0.4, 1.18, 1.1, 3.0, 4.4], "r²SCAN+rVV10": [0.25, 1.05, 2.5, 4.2, 5.4], "optB88-vdW": [0.39, 1.19, 1.1, 3.0, 4.4], "RPBE": [0.45, 1.22, 0.8, 2.7, 4.1], "bonds_at_the_saddle": "N–H 1.16 Å, H–N 1.51 Å", "log10_prefactor": 13.4}, {"step": "NH3* → NH2* + H*", "rev-vdW-DF2": [0.02, 1.26, 0.5, 2.5, 4.0], "r²SCAN+rVV10": [-0.06, 1.28, 0.3, 2.4, 3.9], "optB88-vdW": [0.07, 1.32, -0.2, 2.0, 3.5], "RPBE": [0.22, 1.45, -1.5, 0.9, 2.6], "bonds_at_the_saddle": "N–H 1.50 Å", "log10_prefactor": 13.6}]}, "the_precursor_alone": {"about": "One dose and purge of the precursor on the clean face at 400 °C, in rev-vdW-DF2's simulation.", "gases_given_off_less_taken_up_per_nm2": {"NiCl2(g)": -6.2, "[NiCl2]2(g)": -0.019}, "left_on_each_nm2": {"Cl*": 7.7}, "doubt": "For its gases to leave at 400 °C, the model's crowding has to weaken their binding: Cl2's by at least 2.2 eV. On a real face they may stay, or react in another way.", "one_of_its_routes": "NiCl2(g) → Ni(s) + 2 Cl*", "steps": [{"step": "NiCl2(g) → NiCl2*", "values": "as above"}, {"step": "NiCl2* → NiCl* + Cl*", "values": "as above"}, {"step": "NiCl* → Ni* + Cl*", "values": "as above"}, {"step": "Ni* → Ni(s)", "values": "as above"}]}, "by_thermodynamics": {"about": "Each reactant's most favourable overall reaction by itself or with the film, whatever its rate, among the calculated solids and this network's gases, by rev-vdW-DF2's free energy at 300 °C.", "NiCl2": {"reaction": "NiCl2(g) → NiCl2(s)", "electronic energy, and free energy at 200, 300 and 400 °C with each gas at 1 bar, in eV": {"rev-vdW-DF2": [-2.03, -1.04, -0.84, -0.64], "r²SCAN+rVV10": [-2.61, -1.61, -1.41, -1.22], "optB88-vdW": [-2.18, -1.18, -0.99, -0.79], "RPBE": [-0.91, 0.09, 0.29, 0.48]}, "agreement": "The functionals disagree on the sign at 300 °C, where they differ by up to 1.70 eV, or 193% of its mean size."}, "NH3": {"reaction": "NH3(g) → 3/2 H2(g) + 1/2 N2(g)", "electronic energy, and free energy at 200, 300 and 400 °C with each gas at 1 bar, in eV": {"rev-vdW-DF2": [0.84, -0.01, -0.12, -0.24], "r²SCAN+rVV10": [0.99, 0.14, 0.03, -0.09], "optB88-vdW": [0.77, -0.08, -0.19, -0.31], "RPBE": [0.8, -0.05, -0.16, -0.28]}, "agreement": "The functionals disagree on the sign at 300 °C, where they differ by up to 0.22 eV, or 176% of its mean size."}}, "decomposition_in_the_gas": {"method": "Single points in Gaussian bases in our DFT code, on PBE0-D3(BJ) structures, for the single steps that a search with the learned potential OrbMol-v2 found likeliest. Saddles have transition-state theory's rates, and bonds that break without one a ceiling, from rejoining at every collision. The rates are for 10 Pa of the vapour in 100 Pa of N2, and are forward ones alone, so less is lost where the products rejoin. Surfaces, chains and routes of several steps aren't counted, and can be far faster. Against 5 measured rates of silanes' and aluminium alkyls' eliminations at high pressure, the rates were off by a mean factor of 18.1 in ωB97M-V, 19.8 in PBE0-D3(BJ) and 86.0 in r²SCAN-D4. As free-energy barriers, in ωB97M-V, 8 differences between them of over 0.2 eV (0.68 on average) were 29% off, and 100% had the right sign. So ωB97M-V missed our pass mark (tenfold, with differences under 50% off and 85% right in sign). No transition metal's rate was checked, nor the slowing at low pressure. These rates aren't in the simulation.", "NiCl2": {"fastest_at_400_°C": "NiCl2 → NiCl + Cl", "doubts": ["These are the rates of the route through single NiCl2 alone, and neither the vapour's rate nor a ceiling on it: at 300 °C it's mostly oligomers, which may decompose far faster by themselves."], "log10 of the calculated channels' forward rate per second at 200, 300 and 400 °C": {"ωB97M-V": [-29.8, -21.9, -16.8], "PBE0-D3(BJ)": [-31.4, -23.2, -17.9], "r²SCAN-D4": [-35.1, -26.2, -20.6], "ωB97M(2)": [-28.6, -20.9, -16.0], "CCSD(T)": [-32.5, -24.1, -18.7]}, "notes_on_the_results": {"doubts": ["The splitting of Ni2Cl4 isn't counted as decomposition. In ωB97M-V, under 0.1% of the formula units in 10 Pa are single NiCl2 at 100 °C, and 96.7% at 400 °C. The total lacks their reactions with each other, and the oligomers' own channels."]}}, "NH3": {"fastest_at_400_°C": "NH3 → NH2 + H", "log10 of a ceiling on the calculated channels' forward rate per second at 200, 300 and 400 °C": {"ωB97M-V": [-38.2, -29.6, -23.6], "PBE0-D3(BJ)": [-36.8, -28.6, -22.7], "r²SCAN-D4": [-36.3, -28.1, -22.3], "ωB97M(2)": [-38.4, -29.8, -23.8], "CCSD(T)": [-37.9, -29.4, -23.5]}}}}, "simulated_growth": {"about": "Simulated every 25 °C. Growth is the metal's atoms a nm² in the last cycle, and counts from 0.15. It's unlimited, as in chemical vapour deposition, if it's over 30 or if a dose of the precursor by itself still deposits over a quarter as much after 200 to 1,900 s of it, on the shared steps, which lack any traps or routes that this cycle's add. That deposit may then still be changing, by tenfold or more. What one reactant deposits otherwise is named at about that share, and etching is a net loss of the metal. Such rates assume an endless supply of gas. Self-limited growth needn't be saturated, since the cycle may clear the residues that stop a reactant by itself. A window is where growth is self-limited, the metal's share of the deposit is within 9 at.% of the film's, the precursor doesn't go on depositing with its residues, and no foreign solid is named. One is named only if it's favoured at the end of every dose (in unlimited growth, of the precursor's), among the elements and the incomplete set of compounds, nearly all binary, that were calculated. The face also has to hold over one atom a nm² of each of its foreign elements, even if only in whole ligands, so a solid may be favoured within a window too. Of several, the one that gains most for each of its atoms is named, though another may be more stable. All four functionals put every checked deposition from a halide, a carbonyl or RuO4 too far uphill, by about half of its enthalpy's mean size, so a lack of growth, or etching, may be false even where they agree.", "doubt": "For this halide the functionals may err downhill. rev-vdW-DF2's enthalpy of NiCl2(g) → Ni(s) + Cl2(g) at 25 °C is 0.29 eV, 63% under CCSD(T)'s 0.78 (which uses the metal's measured sublimation), and optB88-vdW's is near it. So their growth, above all by the precursor alone, may be false or begin too cold. In rev-vdW-DF2 NiCl2's dose is over 10,000 times its vapour pressure at 50 to 275 °C, so it would probably just condense there. The model doesn't let it, so any growth there may be false. Near or below the simulated amounts of N*, DFT's layers rebuild the face or react, so their saturation is unsure, and a real face may go on reacting. Whether rev-vdW-DF2 has a window rests on which adsorbates are assumed to crowd each other.", "rev-vdW-DF2": {"°C": [100, 150, 200, 250, 300, 350, 400], "Ni in a cycle": [0, 0, 0.017, 0.27, 1.1, 2.1, 4.3], "Ni from the precursor alone": [0.02, 0, 0, 0, 0.053, 0.41], "at_225_°C_where_the_cycles_give_no_growth": {"left_on_each_nm2": {"N*": 9.3, "Cl*": 8.1}, "most_limiting_step": "Cl* + H* → HCl*, in the dose and purge of NH3. Its barrier on the bare face is 1.76 eV. Made ten times faster both ways, it raises the growth a few cycles later from 0.077 to 0.34, the most of 10 tried that pile up no residue. Over the last 20 of 200 more cycles the mean growth is 0.34 with that haste, and 0.077 without."}}, "r²SCAN+rVV10": {"outcomes": {"50 °C": "no growth of Ni, with solid NiCl2 favoured", "75 to 100 °C": "no growth of Ni, with solid Ni3N (which is unstable to its elements at 300 °C, and so stands for an impure film) favoured", "125 to 250 °C": "no growth of Ni, with solid NiCl2 favoured", "275 °C": "self-limited growth, with solid NiCl2 favoured", "300 to 650 °C": "self-limited growth"}, "°C": [100, 150, 200, 250, 300, 350, 400], "Ni in a cycle": [0, 0, 0, 0.077, 0.31, 0.64, 1.5], "Ni from the precursor alone": [0.013, 0, 0, 0, 0, 0, 0], "at_250_°C_where_the_cycles_give_no_growth": {"left_on_each_nm2": {"N*": 9.2, "Cl*": 8.7, "NH*": 0.12}, "most_limiting_step": "Cl* + H* → HCl*, in the dose and purge of NH3. Its barrier on the bare face is 2.07 eV. Made ten times faster both ways, it raises the growth a few cycles later from 0.077 to 0.26, the most of 11 tried that pile up no residue. Over the last 20 of 200 more cycles the mean growth is 0.26 with that haste, and 0.077 without."}}, "optB88-vdW": {"outcomes": {"50 to 100 °C": "no growth of Ni", "125 to 225 °C": "no growth of Ni, with solid Ni3N (which is unstable to its elements at 300 °C, and so stands for an impure film) favoured", "250 to 300 °C": "self-limited growth, with solid Ni3N (which is unstable to its elements at 300 °C, and so stands for an impure film) favoured", "325 to 375 °C": "self-limited growth", "400 to 650 °C": "unlimited growth"}, "°C": [100, 150, 200, 250, 300, 350, 400], "Ni in a cycle": [0, 0, 0.01, 0.19, 1.1, 2.0, 2.9], "Ni from the precursor alone": [0.017, 0, 0, 0, 0.028, 0.22, 1.1], "at_225_°C_where_the_cycles_give_no_growth": {"left_on_each_nm2": {"N*": 9.4, "Cl*": 8.2}, "most_limiting_step": "Cl* + H* → HCl*, in the dose and purge of NH3. Its barrier on the bare face is 1.68 eV. Made ten times faster both ways, it raises the growth a few cycles later from 0.047 to 0.24, the most of 11 tried that pile up no residue. Over the last 20 of 200 more cycles the mean growth is 0.24 with that haste, and 0.047 without."}}, "RPBE": {"outcomes": {"50 to 300 °C": "no growth of Ni", "325 to 475 °C": "self-limited growth", "500 to 625 °C": "no growth of Ni", "650 °C": "unlimited growth"}, "°C": [100, 150, 200, 250, 300, 350, 400], "Ni in a cycle": [0, 0, 0, 0.012, 0.073, 0.35, 0.43], "Ni from the precursor alone": [0, 0, 0, 0, 0, 0, 0], "still_changing_in_the_last_cycle": "250 to 275 °C", "at_300_°C_where_the_cycles_give_no_growth": {"left_on_each_nm2": {"Cl*": 4.6, "N*": 3.6}, "most_limiting_step": "NH3* + N* → NH2* + NH*, in the dose and purge of NH3. Its barrier on the bare face is 0.98 eV. Made ten times faster both ways, it raises the growth a few cycles later from 0.073 to 0.15, the most of 9 tried that pile up no residue. Over the last 20 of 200 more cycles the mean growth is 0.15 with that haste, and 0.073 without."}}, "rev-vdW-DF2, if every adsorbate crowds every other": {"50 to 150 °C": "no growth of Ni", "175 to 225 °C": "no growth of Ni, with solid NiCl2 favoured", "250 to 300 °C": "no growth of Ni", "325 to 650 °C": "unlimited growth"}, "rev-vdW-DF2, if a metal atom can join or leave the film with one halogen, as at a kink": {"50 to 75 °C": "no growth of Ni", "100 to 225 °C": "no growth of Ni, with solid Ni3N (which is unstable to its elements at 300 °C, and so stands for an impure film) favoured", "250 to 275 °C": "self-limited growth, with solid Ni3N (which is unstable to its elements at 300 °C, and so stands for an impure film) favoured", "300 °C": "unlimited growth, with solid NiCl2 favoured", "325 to 650 °C": "unlimited growth"}}, "one_simulated_cycle": {"about": "Cycle 4 of rev-vdW-DF2's simulation at 325 °C, on each nm². Only the largest amounts are given.", "doses": [{"dose": "NiCl2", "gases_given_off_less_taken_up": {"NiCl2(g)": -1.6, "Cl2(g)": 0.15, "N2(g)": 0.044, "[NiCl2]2(g)": -0.036}, "left_after_its_purge": {"Cl*": 8.2, "N*": 4.6}}, {"dose": "NH3", "gases_given_off_less_taken_up": {"H2(g)": 160, "NH3(g)": -110, "N2(g)": 53, "HCl(g)": 3.0}, "left_after_its_purge": {"Cl*": 5.3, "N*": 4.7}}]}, "simulated_window_up_to_400_°C": {"rev-vdW-DF2": "300 to 350 °C", "r²SCAN+rVV10": "300 to 400 °C", "optB88-vdW": "325 to 375 °C", "RPBE": "325 to 400 °C", "agreement": "All have one, and share 325 to 350 °C.", "rev-vdW-DF2, if every adsorbate crowds every other": "none", "rev-vdW-DF2, if the steps whose tops weren't found have no barrier": "300 to 350 °C", "rev-vdW-DF2, if a metal atom can join or leave the film with one halogen, as at a kink": "none", "caveat": "Within rev-vdW-DF2's window, a long dose of the precursor by itself favours solid NiCl2. So it would condense at this pressure.", "solids_within_a_cycle": "At 325 °C rev-vdW-DF2 favours solid Ni3N (which is unstable to its elements at 300 °C, and so stands for an impure film) after NH3, by 0.06 eV an atom. The model keeps such atoms on top, for another dose to remove, so a real film may be less pure, or that solid.", "self-limited growth, without the window's other conditions": {"rev-vdW-DF2": "250 to 350 °C", "r²SCAN+rVV10": "275 to 400 °C", "optB88-vdW": "250 to 375 °C", "RPBE": "325 to 400 °C"}}}